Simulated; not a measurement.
{"formula": "Ca8IrAu2", "space_group": "Cm", "property": "relaxed structure and formation energy", "method": {"name": "r²SCAN", "program": "dft", "known_error": "On alloys and other crystals with few anions or none in our tests, it missed measured formation enthalpies by 0.05 eV per atom and volumes by 1.5% on average. Its competing phases and elements may have used any of our builds. Put on one zero, their energies agreed within 0.13 meV per atom in nine of ten, but about one magnetic run in fifty ended in another state."}, "notes": ["A learned potential took the relaxation's first steps, and DFT finished it. No distortion of lower symmetry was looked for, except any that an order of spins or orbitals brings, so the crystal may be unstable against one.", "The values with spin–orbit coupling rest on a further run, with no atom moved. All the others leave it out.", "The hull is built from a list of measured and predicted phases of these elements, in the same method. Most of those were relaxed by a learned potential and then loosely by DFT, which in a few left the potential's cell as it was.", "In our tests the cohesive energies of 22 transition metals missed by 0.4 eV per atom on average, and a compound carries its elements' errors in proportion.", "The states at the Fermi level are averaged over about 0.1 eV.", "A label such as Ca1 counts that element's sites, in the structure's order.", "The formation energy is relative to fcc Ca, fcc Ir and fcc Au.", "Our list of phases has no other structure of this formula, so none was compared."], "values": {"formation_energy_eV_per_atom": -0.421, "energy_above_hull_meV_per_atom": 63, "cohesive_energy_eV_per_atom": 3.21, "band_gap_eV": 0.0, "states_at_fermi_level_per_eV_per_atom": 0.51, "unenhanced_sommerfeld_coefficient_mJ_per_K2_per_mol_of_atoms": 1.2, "density_g_per_cm3": 4.34, "volume_Å3_per_atom": 31.51, "magnetic_order": "none", "formation_energy_with_spin_orbit_eV_per_atom": -0.418, "band_gap_with_spin_orbit_eV": 0.0, "states_at_fermi_level_with_spin_orbit_per_eV_per_atom": 0.54, "dimensions_of_bonding": 3, "is_polar": true, "nearest_neighbours_Å": {"Ca–Au": 2.9, "Ca–Ir": 2.93}, "neighbours": {"Ca1": "1 Ir at 3.03 Å, 2 Au at 3.43 Å and 7 Ca at 3.58 to 3.96 Å", "Ca2": "1 Ir at 2.97 Å, 2 Au at 2.99 Å and 4 Ca (2 at 3.55 and 2 at 3.69 Å)", "Ca3": "1 Ir at 2.98 Å, 2 Au at 3.34 and 3.65 Å and 8 Ca at 3.55 to 3.92 Å", "Ca4 and Ca5": "2 Au at 2.90 to 3.14 Å, 1 Ir at 2.93 to 2.95 Å and 8 Ca at 3.36 to 3.92 Å", "Ir": "8 Ca at 2.93 to 3.03 Å [square antiprism]", "Au": "8 Ca at 2.90 to 3.65 Å"}, "lowest_mixture_of_other_formulas": [{"formula": "Ca5Au2", "space_group": "C2/c", "share_of_atoms": 0.636, "formation_energy_eV_per_atom": -0.573, "structure_is_from": "the Materials Project"}, {"formula": "Ca3Ir", "space_group": "Pnma", "share_of_atoms": 0.364, "formation_energy_eV_per_atom": -0.327, "structure_is_from": "Alexandria"}], "energy_above_that_mixture_meV_per_atom": 63}, "structure": {"cell": {"a": 8.562, "b": 13.378, "c": 6.616, "beta": 113.83}, "sites": [["Ca", "2a", 0, 0, 0], ["Ca", "2a", 0.3188, 0, 0.6306], ["Ca", "4b", 0.1374, 0.3115, 0.7719], ["Ca", "4b", 0.3718, 0.3744, 0.3858], ["Ca", "4b", 0.4415, 0.1342, 0.1597], ["Ir", "2a", 0.6524, 0, 0.0185], ["Au", "4b", 0.195, 0.1878, 0.3683]], "relaxed_in": "r²SCAN", "before_relaxation": {"source": "a calculated one from the Alexandria database", "space_group": "Cm", "cell": {"a": 8.677, "b": 13.435, "c": 6.553, "beta": 113.78}, "sites": [["Ca", "2a", 0, 0, 0], ["Ca", "2a", 0.3176, 0, 0.6279], ["Ca", "4b", 0.1428, 0.3104, 0.7814], ["Ca", "4b", 0.3718, 0.3745, 0.3921], ["Ca", "4b", 0.4432, 0.1321, 0.163], ["Ir", "2a", 0.6529, 0, 0.0178], ["Au", "4b", 0.1856, 0.1869, 0.3502]]}}, "notes_on_the_results": {"notes": ["No moments survive from a start with parallel spins."]}, "run_times": {"relaxation_and_ground_state": ["The learned potential PET-MAD, first guess at the structure, which DFT may not use (11 atoms): 19 s on 4 vCPUs (AMD EPYC).", "r²SCAN single point, 2 runs (11 atoms): 20 s (96 k-points, light settings) and 66 s (36 k-points, spin-polarised) on 4 vCPUs (AMD EPYC).", "r²SCAN single point, 2 runs (11 atoms): 15 s (270 k-points) and 18 s (96 k-points, spin-polarised, light settings) on 16 vCPUs (AMD EPYC).", "r²SCAN relaxation (11 atoms, 105 k-points, 6 steps): 31 s on 16 vCPUs (AMD EPYC).", "r²SCAN single point with band energies (11 atoms, 150 k-points, bands at 206 k-points): 23 s on 16 vCPUs (AMD EPYC).", "r²SCAN single point with density of states (11 atoms, 75 k-points, 600-point k-mesh for the density of states): 25 s on 16 vCPUs (AMD EPYC).", "r²SCAN+SOC single point with density of states (11 atoms, 75 k-points, 600-point k-mesh for the density of states): 81 s on 16 vCPUs (AMD EPYC).", "Together these used 58 vCPU-minutes."]}}